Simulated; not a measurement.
{"material": "amorphous Er₀.₅Mg₀.₅O₀.₉₁N₀.₂₃ on monolayer WSe₂", "family": "amorphous insulators on monolayer channels", "design": {"channel": "WSe2", "host": "Er", "guest": "Mg", "share": 0.5, "nitrogen": 0.2}, "what": "one periodic stack of amorphous Er₀.₅Mg₀.₅O₀.₉₁N₀.₂₃ and monolayer WSe₂, with two interfaces", "formula": "Er31Mg31W12H8N15O59Se24", "method": "A stack is periodic, with one perfect trigonal prismatic sheet of 12 formula units between the two faces of a film of the insulator. The film was melted and quenched alone by the learned potential PET-MAD, with every mass set to 25 u, and four hydrogens on each face, which extra anions balance (two H₂O in an oxide). Restraints kept it within 21 Å, the anions apart, and each hydrogen on an anion near its face. That potential, with D3's dispersion, laid the sheet on the film and set the stack's height. Then r²SCAN+rVV10 relaxed its atoms for up to about eight steps at Γ, and r²SCAN at one other k-point lined up the sheet and the film's middle by the potentials at their atoms. The insulator's edges are medians over 6 cells of the glass alone, which PET-MAD quenched and r²SCAN relaxed. They are from PBE0 with 1/ε∞ of exact exchange, in one snapshot of PET-MAD's zero-point and 300 K vibrations. The sheet is cut from the 2H crystal, as r²SCAN+rVV10 relaxes that. Its edges are the free sheet's in HSE06, each moved as spin–orbit coupling moves r²SCAN's. The code is our DFT code, but for the crystal, the spin–orbit shifts and the glass's ε∞, which are VASP's.", "check_against_measurements": {"summary": "This method failed its check, against 20 barriers for holes by photoemission on MoS₂ and WS₂ of one or more layers. A change of insulator was 1.31 eV off (root mean square), where 0.5 was allowed and predicting no change gives 1.28. The values were 1.0 eV off, and the worst, one each of TiO₂ and ZnO, 2.5 eV. Three changes of channel on silica were 0.95 eV off, against 0.57. Six conduction edges by internal photoemission were from 0.4 eV too low to 1.4 eV too high. These figures are from before hydrogen was tethered to the anions in the melt. The channel's gap, which the barrier for electrons subtracts, is unchecked, as are the density, the permittivity and the bonds.", "properties": {}}, "known_limit": "Where our DFT code holds a lanthanide's 4f shell in the core, it uses pslibrary's PAW files with an added f projector. That projector was set by agreement with VASP, so a repeat in VASP isn't wholly independent.", "caveats": ["The barriers rest on the dipoles of the film's faces, which the potential and the assumed amount of hydrogen set, and the standard errors leave that out. The potential feels no long-range field, and nothing keeps a film unpolarised. So a stack's barriers are for the film's middle, between faces whose own can differ by 2 eV. An insulator that is grown on a sheet may meet it quite differently, and its screening of the sheet's gap isn't included.", "A stack has a gap if r²SCAN gives it over 0.3 eV at its one k-point. The others are averaged in, and the mean is unsound if they are the majority.", "The learned potential treated Er as Y. DFT has Er with its 4f shell in the core, so the edges leave out any 4f levels.", "By our own rule, a cell is partly crystallised if its cations' strongest Bragg peak is over half a perfect crystal's. Glassy ones have 0.15 to 0.4 of it, and some lie between.", "The hybrid's gaps of these glasses can miss those of real films by about 2 eV either way. Silica's is 9.9 eV against a measured 8.9 (Afanas'ev and Stesmans, 2000).", "The quick quench leaves defects in some films, such as molecules of water, or silicon with under four anions."], "this_stack": {"electron_barrier_ev": 2.666, "hole_barrier_ev": -0.562, "r2scan_gap_at_one_k_point_ev": 0.133}, "mean_of_all_stacks": {"electron_barrier_ev": 2.204, "hole_barrier_ev": -0.1, "percent_with_a_gap": 87.5}, "partly_crystallised": false, "strongest_bragg_peak_of_the_cations": 0.191, "closest_pair_across_without_hydrogen": {"atoms": "Se–O", "angstrom": 3.08}, "hydrogens_on_no_anion": 0, "oxygens_with_two_or_more_hydrogens": 0, "quench_ps": 14.7, "structure_from_learned_potential": {"lattice_angstrom": [[11.424, 0.0, 0.0], [-5.712, 9.894, 0.0], [0.0, 0.0, 25.801]], "sites_fractional": [["W", 0.1376, 0.6412, 0.0626], ["Se", 0.8035, 0.3061, 0.9983], ["Se", 0.8029, 0.3061, 0.1283], ["W", 0.3064, 0.9742, 0.0636], ["Se", 0.9705, 0.6406, 0.9986], ["Se", 0.9709, 0.6389, 0.1277], ["W", 0.1413, 0.1403, 0.0644], ["Se", 0.805, 0.8073, 0.9997], ["Se", 0.8051, 0.8057, 0.1294], ["W", 0.3067, 0.4751, 0.0634], ["Se", 0.9701, 0.1358, 0.0024], ["Se", 0.9721, 0.1421, 0.1273], ["W", 0.4719, 0.8061, 0.0641], ["Se", 0.1387, 0.474, 0.9988], ["Se", 0.1369, 0.474, 0.1257], ["W", 0.4718, 0.3071, 0.0638], ["Se", 0.1387, 0.9733, 0.9996], ["Se", 0.1402, 0.9724, 0.1278], ["W", 0.6384, 0.6408, 0.0641], ["Se", 0.3044, 0.3066, 0.9991], ["Se", 0.3062, 0.3088, 0.1285], ["W", 0.8016, 0.9701, 0.0653], ["Se", 0.4731, 0.6413, 0.999], ["Se", 0.4712, 0.6394, 0.1289], ["W", 0.6375, 0.1401, 0.0639], ["Se", 0.3066, 0.8077, 0.9989], ["Se", 0.304, 0.8058, 0.128], ["W", 0.804, 0.4725, 0.0635], ["Se", 0.4721, 0.141, 0.9989], ["Se", 0.4713, 0.1406, 0.1287], ["W", 0.9714, 0.8069, 0.064], ["Se", 0.6382, 0.4743, 0.9992], ["Se", 0.6382, 0.4736, 0.1283], ["W", 0.9688, 0.3079, 0.0632], ["Se", 0.6388, 0.9731, 0.9998], ["Se", 0.6363, 0.973, 0.1289], ["N", 0.1485, 0.5886, 0.3206], ["N", 0.3531, 0.7565, 0.7595], ["O", 0.878, 0.7953, 0.8395], ["O", 0.8403, 0.3478, 0.8373], ["O", 0.573, 0.7903, 0.8499], ["O", 0.5311, 0.7856, 0.4667], ["O", 0.671, 0.0983, 0.4774], ["Er", 0.3136, 0.0944, 0.5438], ["Er", 0.9488, 0.5064, 0.5526], ["O", 0.8693, 0.1545, 0.2925], ["Er", 0.0657, 0.2713, 0.2407], ["O", 0.1506, 0.1584, 0.408], ["Mg", 0.4764, 0.3096, 0.8334], ["Mg", 0.6101, 0.0805, 0.553], ["Er", 0.0229, 0.7907, 0.6267], ["O", 0.7508, 0.0492, 0.8115], ["N", 0.7899, 0.7726, 0.4734], ["Mg", 0.9653, 0.4156, 0.7699], ["O", 0.6259, 0.1167, 0.3672], ["O", 0.3077, 0.2388, 0.7839], ["Er", 0.338, 0.3536, 0.4033], ["O", 0.2691, 0.2939, 0.6767], ["Er", 0.1332, 0.5101, 0.4251], ["O", 0.1416, 0.7327, 0.4129], ["Mg", 0.5155, 0.6101, 0.8171], ["Mg", 0.1445, 0.1727, 0.4829], ["Er", 0.6427, 0.4255, 0.3483], ["Mg", 0.974, 0.3918, 0.3255], ["Mg", 0.234, 0.5334, 0.7556], ["O", 0.2279, 0.4876, 0.2314], ["N", 0.4329, 0.286, 0.5853], ["Mg", 0.9565, 0.8266, 0.513], ["Er", 0.3161, 0.4069, 0.603], ["Er", 0.218, 0.8134, 0.4923], ["Mg", 0.6254, 0.1645, 0.6868], ["Mg", 0.9068, 0.2157, 0.8388], ["O", 0.6967, 0.5097, 0.542], ["N", 0.9194, 0.1137, 0.6678], ["Er", 0.0053, 0.071, 0.5945], ["Mg", 0.2896, 0.7779, 0.3437], ["Mg", 0.774, 0.8848, 0.8177], ["O", 0.0021, 0.7203, 0.2613], ["O", 0.1801, 0.2356, 0.5585], ["O", 0.5146, 0.5145, 0.4516], ["O", 0.8591, 0.4532, 0.359], ["O", 0.9485, 0.3875, 0.2466], ["O", 0.3357, 0.5592, 0.3971], ["Mg", 0.7944, 0.0971, 0.7372], ["Er", 0.4379, 0.7684, 0.5557], ["O", 0.9579, 0.4075, 0.4825], ["O", 0.1866, 0.9244, 0.7805], ["Er", 0.2067, 0.0021, 0.3959], ["Mg", 0.7136, 0.986, 0.639], ["Mg", 0.3805, 0.5684, 0.4792], ["O", 0.9033, 0.7311, 0.7022], ["Mg", 0.712, 0.5666, 0.4605], ["O", 0.9435, 0.995, 0.7655], ["O", 0.8863, 0.5321, 0.6305], ["N", 0.087, 0.4408, 0.5902], ["O", 0.7636, 0.6378, 0.3783], ["Mg", 0.0621, 0.3265, 0.5243], ["Mg", 0.6848, 0.2907, 0.7885], ["O", 0.9793, 0.3009, 0.3892], ["N", 0.5935, 0.9709, 0.7059], ["Mg", 0.7592, 0.2411, 0.2566], ["O", 0.6275, 0.4325, 0.7853], ["Er", 0.4751, 0.1099, 0.3085], ["Mg", 0.6835, 0.0005, 0.3254], ["Mg", 0.4936, 0.4037, 0.5173], ["Mg", 0.1822, 0.5943, 0.6437], ["Mg", 0.9659, 0.5872, 0.699], ["N", 0.7084, 0.2175, 0.6106], ["O", 0.1404, 0.0916, 0.8695], ["Er", 0.9828, 0.6771, 0.3523], ["Er", 0.1092, 0.5896, 0.2372], ["N", 0.0696, 0.0589, 0.24], ["Mg", 0.0524, 0.9442, 0.8169], ["Mg", 0.3199, 0.1657, 0.6483], ["Er", 0.5694, 0.6854, 0.3936], ["O", 0.2652, 0.654, 0.497], ["Mg", 0.1754, 0.7599, 0.7609], ["O", 0.3666, 0.2392, 0.476], ["Er", 0.6454, 0.3812, 0.6128], ["O", 0.3767, 0.9996, 0.4466], ["O", 0.8926, 0.8481, 0.5821], ["O", 0.1665, 0.3101, 0.3146], ["O", 0.6377, 0.3063, 0.2802], ["Er", 0.5209, 0.9479, 0.7952], ["O", 0.9538, 0.1171, 0.5129], ["Er", 0.5159, 0.7314, 0.7068], ["Er", 0.99, 0.1199, 0.3557], ["O", 0.0399, 0.7233, 0.5441], ["Er", 0.7956, 0.2827, 0.4259], ["Er", 0.4657, 0.3967, 0.7234], ["Mg", 0.8334, 0.8555, 0.7099], ["Er", 0.8184, 0.6426, 0.7834], ["O", 0.1335, 0.9731, 0.4893], ["Er", 0.5243, 0.9469, 0.4225], ["O", 0.2075, 0.3831, 0.4706], ["Mg", 0.104, 0.9254, 0.2847], ["N", 0.3894, 0.9385, 0.564], ["N", 0.4347, 0.1304, 0.6946], ["O", 0.6771, 0.7351, 0.7646], ["O", 0.6052, 0.0427, 0.2593], ["Er", 0.3768, 0.9121, 0.6639], ["O", 0.4331, 0.4453, 0.86], ["Er", 0.6745, 0.6825, 0.5884], ["O", 0.9884, 0.6016, 0.7742], ["O", 0.1635, 0.0108, 0.6165], ["Er", 0.9171, 0.3139, 0.6521], ["O", 0.4912, 0.505, 0.3375], ["O", 0.7653, 0.9456, 0.3875], ["N", 0.7956, 0.2839, 0.7285], ["Mg", 0.3454, 0.0902, 0.7665], ["Er", 0.0991, 0.1895, 0.7327], ["Er", 0.2172, 0.3108, 0.8515], ["O", 0.4625, 0.574, 0.5514], ["O", 0.3801, 0.7024, 0.6375], ["O", 0.488, 0.8184, 0.3495], ["O", 0.6612, 0.3713, 0.4355], ["Er", 0.7589, 0.9461, 0.4888], ["O", 0.4276, 0.2256, 0.368], ["O", 0.506, 0.1451, 0.8137], ["Mg", 0.4893, 0.2017, 0.4366], ["N", 0.0116, 0.906, 0.3536], ["O", 0.4055, 0.5342, 0.7522], ["O", 0.1602, 0.7492, 0.6729], ["O", 0.6957, 0.8091, 0.6558], ["O", 0.032, 0.2763, 0.8959], ["Mg", 0.8572, 0.8311, 0.4], ["N", 0.0876, 0.3317, 0.7896], ["O", 0.5693, 0.5158, 0.653], ["N", 0.2707, 0.9344, 0.3187], ["Er", 0.3149, 0.5236, 0.308], ["O", 0.6563, 0.922, 0.5659], ["O", 0.0829, 0.4888, 0.7039], ["H", 0.1398, 0.0838, 0.2112], ["H", 0.9816, 0.9941, 0.2212], ["H", 0.922, 0.6973, 0.2414], ["H", 0.5777, 0.9863, 0.229], ["H", 0.8673, 0.404, 0.8677], ["H", 0.1005, 0.0608, 0.9032], ["H", 0.0084, 0.2435, 0.9307], ["H", 0.5584, 0.7911, 0.8866]]}, "structure_after_r2scan": {"lattice_angstrom": [[11.424, 0.0, 0.0], [-5.712, 9.894, 0.0], [0.0, 0.0, 25.801]], "sites_fractional": [["W", 0.0756, 0.5835, 0.065], ["Se", 0.7417, 0.25, 0.9991], ["Se", 0.7429, 0.25, 0.1292], ["W", 0.2433, 0.9178, 0.0647], ["Se", 0.9099, 0.5837, 0.9999], ["Se", 0.9084, 0.5837, 0.1295], ["W", 0.0774, 0.0836, 0.0641], ["Se", 0.7432, 0.7501, 0.9991], ["Se", 0.7424, 0.7495, 0.1291], ["W", 0.2442, 0.4189, 0.0637], ["Se", 0.9085, 0.0816, 0.0001], ["Se", 0.9094, 0.0842, 0.1282], ["W", 0.4096, 0.7488, 0.0648], ["Se", 0.0764, 0.4197, 0.9996], ["Se", 0.0756, 0.4143, 0.1281], ["W", 0.4107, 0.2505, 0.0642], ["Se", 0.0771, 0.9167, 0.9994], ["Se", 0.0763, 0.9169, 0.1289], ["W", 0.5762, 0.5836, 0.0638], ["Se", 0.2443, 0.2514, 0.9994], ["Se", 0.2442, 0.2524, 0.1284], ["W", 0.7417, 0.9152, 0.0643], ["Se", 0.4103, 0.5846, 0.9988], ["Se", 0.4103, 0.5826, 0.1293], ["W", 0.5758, 0.0837, 0.0645], ["Se", 0.2426, 0.75, 0.0004], ["Se", 0.2436, 0.7508, 0.1298], ["W", 0.7427, 0.4165, 0.0645], ["Se", 0.4094, 0.0833, 0.9995], ["Se", 0.41, 0.0845, 0.1296], ["W", 0.9098, 0.7508, 0.0642], ["Se", 0.5769, 0.4167, 0.9992], ["Se", 0.5763, 0.4173, 0.1291], ["W", 0.9085, 0.2506, 0.0634], ["Se", 0.5753, 0.9162, 0.9998], ["Se", 0.5761, 0.9166, 0.1292], ["N", 0.1616, 0.6062, 0.3229], ["N", 0.3597, 0.7721, 0.7604], ["O", 0.8884, 0.7984, 0.8363], ["O", 0.8571, 0.3565, 0.8359], ["O", 0.5864, 0.7999, 0.8438], ["O", 0.5492, 0.7998, 0.4683], ["O", 0.7008, 0.1259, 0.4783], ["Er", 0.3282, 0.1099, 0.5416], ["Er", 0.9615, 0.5287, 0.5521], ["O", 0.8795, 0.1783, 0.2964], ["Er", 0.0674, 0.2895, 0.2449], ["O", 0.1653, 0.1832, 0.4071], ["Mg", 0.4969, 0.321, 0.8338], ["Mg", 0.6276, 0.1103, 0.5517], ["Er", 0.0423, 0.8077, 0.6236], ["O", 0.7712, 0.0592, 0.8117], ["N", 0.806, 0.7974, 0.4792], ["Mg", 0.9788, 0.4212, 0.7659], ["O", 0.634, 0.1436, 0.3738], ["O", 0.3218, 0.2444, 0.7849], ["Er", 0.3553, 0.3739, 0.4047], ["O", 0.2888, 0.2867, 0.6747], ["Er", 0.1504, 0.5312, 0.4273], ["O", 0.1435, 0.7349, 0.4125], ["Mg", 0.5334, 0.6173, 0.8145], ["Mg", 0.1682, 0.1968, 0.4831], ["Er", 0.6478, 0.4429, 0.3498], ["Mg", 0.9825, 0.414, 0.3291], ["Mg", 0.253, 0.55, 0.7526], ["O", 0.2306, 0.5042, 0.2315], ["N", 0.4736, 0.2954, 0.581], ["Mg", 0.9845, 0.8551, 0.5118], ["Er", 0.3755, 0.4135, 0.6021], ["Er", 0.2353, 0.8313, 0.4875], ["Mg", 0.6358, 0.1625, 0.683], ["Mg", 0.9265, 0.2277, 0.838], ["O", 0.7253, 0.5386, 0.5419], ["N", 0.9409, 0.1273, 0.6664], ["Er", 0.0428, 0.0994, 0.5948], ["Mg", 0.3003, 0.8039, 0.3498], ["Mg", 0.7903, 0.8928, 0.8134], ["O", 0.005, 0.7293, 0.2637], ["O", 0.2199, 0.2496, 0.5573], ["O", 0.5287, 0.5302, 0.4526], ["O", 0.8615, 0.4705, 0.3608], ["O", 0.9546, 0.4078, 0.2491], ["O", 0.3471, 0.574, 0.396], ["Mg", 0.815, 0.1073, 0.7359], ["Er", 0.455, 0.793, 0.5539], ["O", 0.9725, 0.434, 0.4816], ["O", 0.2021, 0.9306, 0.7913], ["Er", 0.2133, 0.025, 0.3948], ["Mg", 0.7367, 0.989, 0.637], ["Mg", 0.3953, 0.5785, 0.4852], ["O", 0.9358, 0.7545, 0.7024], ["Mg", 0.7328, 0.5966, 0.4591], ["O", 0.9649, 0.0102, 0.7635], ["O", 0.9026, 0.5556, 0.6304], ["N", 0.0836, 0.4502, 0.5879], ["O", 0.7716, 0.6561, 0.3819], ["Mg", 0.0759, 0.3483, 0.5235], ["Mg", 0.7006, 0.3005, 0.7862], ["O", 0.9905, 0.323, 0.3918], ["N", 0.6187, 0.9658, 0.7075], ["Mg", 0.7659, 0.2628, 0.2621], ["O", 0.6422, 0.4445, 0.7838], ["Er", 0.483, 0.1259, 0.3132], ["Mg", 0.6941, 0.0261, 0.3323], ["Mg", 0.5399, 0.3973, 0.5072], ["Mg", 0.2018, 0.5984, 0.6377], ["Mg", 0.007, 0.6166, 0.697], ["N", 0.7273, 0.2426, 0.6103], ["O", 0.152, 0.1004, 0.8704], ["Er", 0.9891, 0.695, 0.3549], ["Er", 0.1178, 0.6082, 0.2432], ["N", 0.0687, 0.0769, 0.2408], ["Mg", 0.0624, 0.9546, 0.8177], ["Mg", 0.3494, 0.1585, 0.6495], ["Er", 0.5697, 0.7002, 0.3954], ["O", 0.2815, 0.6713, 0.4959], ["Mg", 0.1851, 0.7621, 0.7839], ["O", 0.3818, 0.2443, 0.4715], ["Er", 0.678, 0.4154, 0.6154], ["O", 0.3785, 0.9954, 0.4271], ["O", 0.9255, 0.8827, 0.5803], ["O", 0.1707, 0.3279, 0.315], ["O", 0.6401, 0.3225, 0.2832], ["Er", 0.5493, 0.961, 0.7931], ["O", 0.9801, 0.1398, 0.5157], ["Er", 0.5488, 0.7314, 0.6991], ["Er", 0.9994, 0.1477, 0.3603], ["O", 0.0613, 0.7445, 0.5418], ["Er", 0.8094, 0.3102, 0.4281], ["Er", 0.4703, 0.398, 0.7258], ["Mg", 0.86, 0.8738, 0.7053], ["Er", 0.8339, 0.6535, 0.7775], ["O", 0.1565, 0.9902, 0.4832], ["Er", 0.5444, 0.9659, 0.4302], ["O", 0.2231, 0.4007, 0.4709], ["Mg", 0.1066, 0.9401, 0.285], ["N", 0.4205, 0.9681, 0.5384], ["N", 0.4417, 0.1072, 0.7009], ["O", 0.6978, 0.7438, 0.7598], ["O", 0.6159, 0.064, 0.2653], ["Er", 0.3814, 0.8856, 0.6855], ["O", 0.4454, 0.453, 0.859], ["Er", 0.707, 0.7232, 0.5696], ["O", 0.0017, 0.6076, 0.7745], ["O", 0.1893, 0.0236, 0.6123], ["Er", 0.9296, 0.3249, 0.65], ["O", 0.5003, 0.5228, 0.3382], ["O", 0.7879, 0.981, 0.3938], ["N", 0.8067, 0.2851, 0.727], ["Mg", 0.3588, 0.0918, 0.772], ["Er", 0.1151, 0.2018, 0.7292], ["Er", 0.2316, 0.3142, 0.8475], ["O", 0.4824, 0.6024, 0.555], ["O", 0.4024, 0.7257, 0.6377], ["O", 0.5085, 0.8475, 0.3561], ["O", 0.664, 0.3855, 0.4417], ["Er", 0.7864, 0.9817, 0.4893], ["O", 0.4409, 0.2502, 0.3664], ["O", 0.5271, 0.1565, 0.8162], ["Mg", 0.5011, 0.2026, 0.43], ["N", 0.0173, 0.9178, 0.3553], ["O", 0.4226, 0.5463, 0.7497], ["O", 0.176, 0.7533, 0.66], ["O", 0.7198, 0.8084, 0.6489], ["O", 0.0487, 0.2706, 0.897], ["Mg", 0.8644, 0.8511, 0.4028], ["N", 0.1056, 0.3414, 0.788], ["O", 0.565, 0.5075, 0.6564], ["N", 0.2762, 0.9518, 0.315], ["Er", 0.3198, 0.5348, 0.3092], ["O", 0.6758, 0.9317, 0.5638], ["O", 0.1011, 0.4995, 0.7012], ["H", 0.1301, 0.092, 0.2097], ["H", 0.9743, 0.0114, 0.2267], ["H", 0.9187, 0.6967, 0.2469], ["H", 0.5768, 0.9972, 0.2385], ["H", 0.8891, 0.4262, 0.8617], ["H", 0.1009, 0.0769, 0.9021], ["H", 0.0189, 0.2127, 0.9268], ["H", 0.5754, 0.8062, 0.8805]]}, "definitions": "The barrier for holes is the channel's valence edge less the insulator's, and that for electrons is the insulator's conduction edge less the channel's. By our own rule, the glass's valence edge passes over one filled level for every 20 anions, which in oxides usually puts it 0.2 to 0.7 eV under the highest, and with nitrogen can put it further. Its conduction edge passes over up to as many empty levels that are spread over fewer than ten atoms.", "run_times": ["r²SCAN and HSE06 on the channel in our DFT code, 2 runs (3 to 12 atoms): 24 to 45 s each on 16 vCPUs (AMD EPYC, Intel Xeon).", "melt, quench and vibrations of the glass with PET-MAD, 6 runs (111 atoms): 1,550 to 1,617 s each on 4 vCPUs (AMD EPYC).", "r²SCAN relaxation of the glass in our DFT code, 6 runs (111 atoms): 179 to 303 s each on 16 vCPUs (AMD EPYC, Intel Xeon).", "levels of the glass in our DFT code, once with HSE06 and twice with dielectric-dependent PBE0, 6 runs (111 atoms): 250 to 359 s each on 16 vCPUs (AMD EPYC).", "melt and quench of the film with PET-MAD, 16 runs (144 atoms): 1,059 to 2,500 s each on 4 vCPUs (AMD EPYC, Intel Xeon).", "relaxation of the sheet on the film with PET-MAD and D3, 16 runs (180 atoms): 201 to 595 s each on 4 vCPUs (AMD EPYC, Intel Xeon).", "r²SCAN+rVV10 relaxation of the stack in our DFT code, 16 runs (180 atoms): 109 to 325 s each on 16 vCPUs (AMD EPYC, Intel Xeon)."]}